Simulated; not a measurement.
{"formula": "KSb5S8", "space_group": "Pc", "property": "relaxed structure and ground state", "method": {"name": "vdW-DF3-opt2", "program": "VASP 6.6.1", "in_general": "The crystal is relaxed with density functional theory in VASP, a plane-wave PAW code, using vdW-DF3-opt2, a nonlocal van der Waals functional, with spin. DFT starts from a learned potential's guess (PET-MAD or PET-OMat) where that lies near the starting structure, and from the starting structure too where the guess goes far. A few collinear magnetic orders are tried wherever a moment survives, and the relaxation keeps the starting symmetry unless such an order lowers it. All this is at 0 K, for perfectly ordered crystals, without zero-point energy, spin–orbit coupling or a Hubbard U. VASP gives the energies, forces and stresses, and our own optimiser moves the atoms and the cell, with the stress corrected for the finite cutoff."}, "values": {"volume_Å3_per_atom": 25.45, "density_g_per_cm3": 4.21, "formation_energy_eV_per_atom": -0.454, "band_gap_eV": 1.38, "least_direct_gap_eV": 1.4, "magnetic_order": "none"}, "structure": {"cell": {"a": 8.21, "b": 19.391, "c": 11.957, "beta": 131.53}, "sites": [["K", "2a", 0, 0.0501, 0], ["K", "2a", 0.076, 0.4423, 0.2648], ["Sb", "2a", 0.0656, 0.133, 0.7347], ["Sb", "2a", 0.2588, 0.2628, 0.2493], ["Sb", "2a", 0.2781, 0.2275, 0.5515], ["Sb", "2a", 0.4467, 0.3679, 0.0522], ["Sb", "2a", 0.4961, 0.0474, 0.4704], ["Sb", "2a", 0.5012, 0.4564, 0.7158], ["Sb", "2a", 0.6762, 0.1501, 0.2901], ["Sb", "2a", 0.6795, 0.2121, -0.0013], ["Sb", "2a", 0.8717, 0.2867, 0.8048], ["Sb", "2a", 0.9105, 0.3529, 0.5275], ["S", "2a", 0.0435, 0.1575, 0.2163], ["S", "2a", 0.0583, 0.4014, 0.8462], ["S", "2a", 0.0825, 0.1098, 0.5378], ["S", "2a", 0.0914, 0.4627, 0.5427], ["S", "2a", 0.2563, 0.278, 0.7323], ["S", "2a", 0.2895, 0.2238, 0.0694], ["S", "2a", 0.4337, 0.0836, 0.9598], ["S", "2a", 0.4727, 0.4012, 0.2634], ["S", "2a", 0.5068, 0.3438, 0.5915], ["S", "2a", 0.5149, 0.0343, 0.2746], ["S", "2a", 0.5546, 0.4914, 0.0506], ["S", "2a", 0.6372, 0.1966, 0.467], ["S", "2a", 0.6581, 0.1653, 0.799], ["S", "2a", 0.8579, 0.324, 0.0014], ["S", "2a", 0.8844, 0.0182, 0.6908], ["S", "2a", 0.9068, 0.2937, 0.3398]], "relaxed_in": "vdW-DF3-opt2", "starting_structure": "a calculated one from the Materials Project", "before_relaxation": {"space_group": "Pc", "cell": {"a": 8.375, "b": 19.658, "c": 12.339, "beta": 131.91}, "sites": [["K", "2a", 0, 0.0506, 0], ["K", "2a", 0.0701, 0.4425, 0.2672], ["Sb", "2a", 0.0694, 0.1277, 0.739], ["Sb", "2a", 0.2727, 0.2591, 0.261], ["Sb", "2a", 0.2852, 0.2284, 0.5671], ["Sb", "2a", 0.4382, 0.3729, 0.059], ["Sb", "2a", 0.4984, 0.0451, 0.4709], ["Sb", "2a", 0.4991, 0.4591, 0.72], ["Sb", "2a", 0.6744, 0.1516, 0.2994], ["Sb", "2a", 0.695, 0.2163, 0.0095], ["Sb", "2a", 0.8708, 0.2893, 0.8156], ["Sb", "2a", 0.9265, 0.3507, 0.5367], ["S", "2a", 0.0456, 0.1606, 0.2173], ["S", "2a", 0.0553, 0.4003, 0.8542], ["S", "2a", 0.0817, 0.1117, 0.5479], ["S", "2a", 0.1004, 0.459, 0.5546], ["S", "2a", 0.2536, 0.2793, 0.734], ["S", "2a", 0.3062, 0.2233, 0.0896], ["S", "2a", 0.4256, 0.0807, 0.9591], ["S", "2a", 0.4696, 0.4059, 0.2628], ["S", "2a", 0.5157, 0.341, 0.6089], ["S", "2a", 0.5184, 0.037, 0.2827], ["S", "2a", 0.5389, 0.4934, 0.0532], ["S", "2a", 0.6364, 0.1969, 0.4676], ["S", "2a", 0.6543, 0.1684, 0.8114], ["S", "2a", 0.8676, 0.3228, 0.0107], ["S", "2a", 0.8795, 0.0176, 0.6876], ["S", "2a", 0.9205, 0.2935, 0.3573]]}}, "notes_on_the_results": {"notes": ["Relaxed KSb₅S₈: space group Pc, 56 atoms in the primitive cell, 25.45 Å³ per atom, 4.21 g/cm³", "Neighbours: K1 has 9 S (7 at 3.11 to 3.40 and 2 at 3.88 to 3.95 Å) and 1 Sb at 3.90 Å [1 more S at 4.39 Å]. K2 has 9 S at 3.22 to 3.62 Å. Sb1 and Sb10 have 5 S (3 at 2.49 to 2.64 and 2 at 2.95 to 3.28 Å) [1 more S at 3.55 to 3.57 Å]. Sb2 has 5 S at 2.45 to 3.15 Å [1 more S at 3.51 Å]. Sb3 has 5 S at 2.48 to 2.78 Å [SbS₅ square pyramid]. Sb4 has 5 S (3 at 2.48 to 2.56 and 2 at 3.14 to 3.31 Å) [SbS₃ trigonal pyramid; 1 more S at 3.49 Å]. Sb5 has 4 S (3 at 2.46 to 2.58 and 1 at 3.13 Å) [SbS₃ trigonal pyramid; 1 more S at 3.55 Å]. Sb6 has 4 S at 2.50 to 2.86 Å [SbS₄, all to one side, with angles of 79 to 160°]. Sb7 has 6 S (4 at 2.51 to 2.82 and 2 at 3.19 to 3.29 Å) [1 more S at 3.66 Å]. Sb8 has 5 S (3 at 2.45 to 2.61 and 2 at 3.03 to 3.04 Å) [1 more S at 3.54 Å]. Sb9 has 5 S (3 at 2.53 to 2.56 and 2 at 2.91 to 2.98 Å) [1 more S at 3.57 Å]. S1 has 2 Sb at 2.55 and 2.56 Å (93° apart) and 1 K at 3.15 Å. S2 has 3 Sb (1 at 2.50, 1 at 2.56 and 1 at 3.28 Å, the nearest two 100° apart) and 1 K at 3.22 Å. S3 and S14 have 3 Sb at 2.49 to 2.84 Å and 1 K at 3.14 to 3.30 Å. S4, S10, S11 and S15 have 2 Sb at 2.46 to 2.56 Å (97 to 115° apart) and 2 K at 3.21 to 3.40 Å. S5 has 4 Sb (2 at 2.48 to 2.64 and 2 at 3.03 to 3.23 Å, the nearest two 94° apart). S6 has 4 Sb (1 at 2.45 and 3 at 2.82 to 3.14 Å) and 1 K at 3.88 Å. S7 has 4 Sb (2 at 2.55 to 2.58 and 2 at 3.04 to 3.29 Å, the nearest two 119° apart) and 1 K at 3.95 Å. S8 has 4 Sb (1 at 2.48 and 3 at 2.86 to 3.15 Å) and 1 K at 3.36 Å. S9 has 3 Sb (1 at 2.56, 1 at 2.66 and 1 at 2.76 Å) and 1 K at 3.62 Å. S12 has 4 Sb at 2.51 to 3.13 Å. S13 has 3 Sb (1 at 2.45, 1 at 2.78 and 1 at 2.91 Å) and 1 K at 3.11 Å. S16 has 5 Sb (2 at 2.50 to 2.67 and 3 at 3.19 to 3.54 Å, the nearest two 92° apart) and 1 K at 3.56 Å. The shortest Sb–Sb distance is 3.58 Å and K–Sb 3.84 Å.", "DFT ends in this structure both from the starting structure and from a learned potential's guess.", "Formation energy: −0.454 eV per atom, from bcc K (space group Im-3m), rhombohedral Sb (space group R-3m) and orthorhombic S₈ (space group Fddd).", "Magnetism: no moments survive from a start with parallel spins.", "Band gap (vdW-DF3-opt2): 1.38 eV, indirect, from a point near k = (0.22, 0.07, 0.21) to a point near k = (0.43, 0, −0.46). The least direct gap is 1.40 eV, at a point near k = (0.22, 0.04, 0.14). Here k is in the reciprocal axes of the conventional cell."]}, "run_times": {"this_calculation": ["The learned potential PET-MAD, first guess at the structure, which DFT may not use (56 atoms): 15 s on 4 vCPUs (Intel Xeon).", "VASP, vdW-DF3-opt2 single point, 3 runs (56 atoms): from 9.8 min (4 k-points, spin-polarised, light settings) to 37 min (16 k-points) on 32 vCPUs, summing to 57 min.", "The learned potential PET-OMat, finite-difference Hessian to precondition DFT's relaxation, 2 runs (56 atoms): 34 to 35 s each on 4 vCPUs (AMD EPYC).", "VASP, vdW-DF3-opt2 relaxation, 2 runs (56 atoms, 4 k-points): 30 min (5 steps) and 45 min (7 steps) on 32 vCPUs.", "VASP, vdW-DF3-opt2 single point with band energies (56 atoms, 8 k-points, bands at 136 k-points): 5.4 h on 32 vCPUs (Intel Xeon).", "Together these used 243 vCPU-hours."]}}